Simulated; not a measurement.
{"formula": "Rh4Ir2Pt3", "space_group": "C2/m", "property": "Bader charges", "method": {"name": "r²SCAN, with Bader's analysis of the density", "program": "our DFT code", "known_error": "In our tests on over 100 crystals, our DFT code's and VASP's mean charges of an element differed by 0.01 e in the median, and by about 0.3 e at most, in perchlorates, where our DFT code's match a calculation with all the electrons."}, "notes": ["A Bader charge is not an oxidation state: in a salt it's usually smaller, and in an alloy it also counts how the atoms share the space.", "Our own script averages the atoms' charges, and gives any maximum of the density on a bond between two like atoms of a non-metal or metalloid to those atoms.", "Electrons between the atoms, as in an electride, count as an atom's unless the density has a maximum there.", "The values leave out spin–orbit coupling."], "structure": {"cell": {"a": 11.588, "b": 3.849, "c": 6.106, "beta": 108.57}, "sites": [["Rh", "4i", 0.2217, 0, 0.3298], ["Rh", "4i", 0.4428, 0, 0.6713], ["Ir", "4i", 0.3304, 0, 0.0014], ["Pt", "2a", 0, 0, 0], ["Pt", "4i", 0.1125, 0, 0.6641]], "relaxed_in": "r²SCAN", "starting_structure": "a calculated one from the Alexandria database"}, "values": {"mean_charges_e": {"Rh": 0.15, "Ir": 0.03, "Pt": -0.21}, "mean_basin_volumes_Å3": {"Rh": 13.4, "Ir": 14.7, "Pt": 15.3}}, "ground_state": {"method": "r²SCAN", "program": "our DFT code", "energy_above_hull_meV_per_atom": 44, "magnetic_order": "none"}, "run_times": {"this_property": ["Our DFT code, r²SCAN single point with Bader charges (9 atoms, 784 k-points): 20 s on 16 vCPUs (AMD EPYC)."]}}